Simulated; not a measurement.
{"formula": "La4PdTe3", "space_group": "P2/c", "property": "band gap", "method": {"name": "HSE06, without phonons or spin–orbit coupling", "program": "dft", "known_error": "In our tests HSE06 closed several narrow gaps, of up to 0.3 eV, and an optical one of 0.75 eV. A zero can also be false where the real crystal has a lower symmetry."}, "notes": ["The calculation keeps the crystal's symmetry, so it could miss a gap that needs orbitals or charges to order, or atoms to pair."], "values": {"band_gap_eV": 0.0, "band_gap_with_spin_orbit_eV": null}, "structure": {"cell": {"a": 7.93, "b": 9.069, "c": 7.664, "beta": 108.94}, "sites": [["La", "4g", 0.2242, 0.1158, 0.0118], ["La", "4g", 0.2421, 0.3642, 0.4913], ["Pd", "2e", 0, 0.1242, 0.25], ["Te", "2e", 0, 0.6239, 0.25], ["Te", "2f", 0.5, 0.379, 0.25], ["Te", "2f", 0.5, 0.8749, 0.25]], "relaxed_in": "r²SCAN+rVV10", "starting_structure": "a calculated one from the Alexandria database"}, "ground_state": {"method": "r²SCAN+rVV10", "program": "dft", "energy_above_hull_meV_per_atom": 46, "band_gap_eV": 0.0, "band_gap_with_spin_orbit_eV": 0.0, "magnetic_order": "none"}, "notes_on_the_results": {"notes": ["HSE06 with spin–orbit coupling wasn't run, since so plain a metal would have no gap with it either."]}, "run_times": {"this_property": ["HSE06 single point with band energies (16 atoms, 36 k-points, bands at 13 k-points): 76 s on 32 vCPUs (Intel Xeon).", "HSE06 single point (16 atoms, 36 k-points): 68 s on 32 vCPUs (Intel Xeon).", "Together these used 77 vCPU-minutes."]}}